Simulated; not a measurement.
{"formula": "Rb2Mn3O4", "space_group": "C2/c", "property": "altermagnetism and spin splitting", "method": {"name": "r²SCAN+U (U = 1.7 eV on Mn)", "program": "dft", "known_error": "Its classing of a given order agreed with a second analysis for all 137 antiferromagnets in our tests, so it is as sure as the calculated order and structure."}, "notes": ["These values belong to the calculated collinear order, which may well not be the real one, and another order would have others.", "The remaining notes are on the crystal's structure and ground state.", "In our tests on oxides of divalent Mn or Ni, the gap in r²SCAN with a U was mostly too narrow, by up to 1.8 eV.", "r²SCAN+U can choose the wrong magnetic order, or give one to a crystal that really has none."], "caution": "The crystal's structure or ground state is in some doubt; see the notes after the results.", "values": {"is_altermagnet": false, "largest_spin_moment_within_a_sphere_μB": 3.98, "best_other_order_less_best_altermagnet_meV_per_magnetic_atom": -11}, "structure": {"cell": {"a": 15.507, "b": 6.693, "c": 5.851, "beta": 101.83}, "sites": [["Rb", "8f", 0.1156, 0.1251, 0.4953], ["Mn", "4e", 0, 0.5195, 0.25], ["Mn", "8f", 0.1936, 0.3856, 0.0825], ["O", "8f", 0.0614, 0.3297, 0.0419], ["O", "8f", 0.2412, 0.3746, 0.7815]], "relaxed_in": "r²SCAN+U (U = 1.7 eV on Mn)", "starting_structure": "a calculated one from the Materials Project"}, "ground_state": {"method": "r²SCAN+U", "program": "dft", "energy_above_hull_meV_per_atom": 0, "magnetic_order": "antiferromagnetic"}, "notes_on_the_results": {"notes": ["In the calculated order, spins are opposed in all of the Mn2–Mn2 pairs at 2.83 Å and in all of the Mn1–Mn1 pairs at 2.94 Å. An element's sites are numbered as they come in the structure. The real crystal's pattern can be another.", "It isn't an altermagnet, since an inversion takes one spin's atoms to the other's, which makes the two spins' bands the same at every k-point. Of the orders that were searched, the best altermagnet lies 11 meV per Mn higher. That compares the best order of each sort on the structure and k-points of the search's rougher runs, and so leaves out what each gains by relaxing.", "The remaining notes are on the crystal's structure and ground state.", "A non-collinear magnetic order, of which none was calculated, is likely to be lower."]}}